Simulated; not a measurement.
{"formula": "Sn2Sb2Te4S", "space_group": "P-3m1", "property": "refractive index and optical absorption", "method": {"name": "r²SCAN with spin–orbit coupling, by independent particles, without excitons, local fields or phonons", "program": "dft"}, "notes": ["Optical spectrum by independent particles, in the DFT code with r²SCAN and spin–orbit coupling, on the structure that r²SCAN+rVV10 relaxed, without excitons, local fields or phonons. Each transition is smeared by 0.1 eV, which limits how well an onset is placed.", "The remaining notes are on the crystal's structure and ground state.", "Without spin–orbit coupling, a narrow gap in r²SCAN+rVV10 of a compound of Sb, Te, Hg or Tl can be too wide as well as too narrow.", "With spin–orbit coupling a gap in r²SCAN+rVV10 is usually too narrow, so it needn't be nearer the real one than the gap without."], "caution": "Some of these results are doubtful; see the notes after them.", "values": {"refractive_index_at_589_nm": null, "onset_of_direct_absorption_at_1_per_μm_eV": null}, "structure": {"cell": {"a": 4.288, "c": 17.281}, "sites": [["Sn", "2d", "1/3", "2/3", 0.0904], ["Sb", "2c", 0, 0, 0.3161], ["Te", "2d", "1/3", "2/3", 0.4135], ["Te", "2d", "1/3", "2/3", 0.7998], ["S", "1a", 0, 0, 0]], "relaxed_in": "r²SCAN+rVV10", "starting_structure": "a calculated one, made by putting other elements into a structure from the Materials Project or the Crystallography Open Database and relaxing it with the learned potential PET-OMat"}, "ground_state": {"method": "r²SCAN+rVV10", "program": "dft", "energy_above_hull_meV_per_atom": 29, "magnetic_order": "none"}, "notes_on_the_results": {"notes": ["Since the spectrum couldn't be moved to HSE06's gap, none of the figures in these notes is given as a value.", "The coupling has inverted r²SCAN's bands, as their symmetry shows, so the gap has closed and opened again. A shift would move such a gap the wrong way. So the spectrum isn't moved to HSE06's gap. r²SCAN's least direct gap is 0.01 eV with the coupling and 0.23 without, and its band gap 0.01 and 0.23.", "Averaged over polarisations, absorption reaches 1 per μm (10⁴ cm⁻¹) at 0.04 eV, which is 0.03 eV above the band gap of 0.01 eV, and 10 per μm at 0.79 eV. At 589 nm (2.10 eV) it is 106 per μm.", "The polarisations' onsets lie close together: their spread, from where one reaches 1 per μm to where all do, is 0.04 eV.", "Up to 7 eV, the mean ε₂ has peaks of 32 at 0.1 eV and 54 at 1.5 eV.", "With the ions held, the mean permittivity is 143.24 in the static limit, for a long-wave index of 11.97 and a birefringence of 5.845. At 589 nm the mean refractive index is 4.09 (3.92 across c and 4.43 along c), with a birefringence of 0.510. That photon's energy lies above the direct gap, so the index there is the real part of a complex one, and can change fast with the wavelength. The mean index doesn't rise from 656 nm to 486, where it is 5.21 and 2.90, so it has no Abbe number.", "Sunlight (AM1.5G) offers 69.0 mA/cm² above the band gap of 0.01 eV, of which a film 500 nm thick on a mirror, with no reflection at its front, absorbs 68.3. With only the radiative loss of a perfect absorber with that gap, the film's efficiency would be 0.1%.", "Without the coupling, by the same functional and shift, absorption would reach 1 per μm at 0.55 eV, which is 0.32 eV above its band gap of 0.23 eV; at 589 nm the absorption would be 109 per μm and the index 4.47; the film's efficiency would be 2.3%.", "Local fields would lower the index and the absorption most for light polarised perpendicular to its layers. With the coupling the unshifted direct gap is under 0.15 eV. In this sum one k-point at so narrow a gap stands for its whole cell of the mesh, or is missed, so the absorption near the edge and the permittivity can be out several times over."], "on_the_method": {"known_error": "Our tests don't cover a spectrum that fails its checks."}}, "run_times": {"this_property": ["r²SCAN single point, 2 runs (9 atoms): 12 s (36 k-points) and 13 s (225 k-points) on 4 vCPUs (AMD EPYC).", "r²SCAN single point with band energies (9 atoms, 98 k-points, bands at 95 k-points): 10 s on 16 vCPUs (AMD EPYC).", "r²SCAN single point with band energies, 2 runs (9 atoms, 98 k-points): 8 s (bands at 4 k-points) and 15 s (bands at 42 k-points) on 4 vCPUs (AMD EPYC).", "HSE06 single point with band energies, 3 runs (9 atoms, 98 k-points): from 38 s (bands at 4 k-points) to 68 s (bands at 9 k-points) on 16 vCPUs (AMD EPYC), summing to 2.6 min.", "r²SCAN+SOC single point with band energies (9 atoms, 98 k-points, with a search for the band edges over many further k-points): 12 s on 16 vCPUs (AMD EPYC).", "r²SCAN+SOC ground state and band symmetries (9 atoms, 72 k-points): 39 s on 16 vCPUs (AMD EPYC).", "r²SCAN+SOC single point with independent-particle optics (9 atoms, 144 k-points, 3,888-point k-mesh for the optics, 98 empty bands): 46 min on 16 vCPUs (AMD EPYC).", "r²SCAN single point with independent-particle optics (9 atoms, 144 k-points, 3,888-point k-mesh for the optics, 49 empty bands): 1.9 min on 16 vCPUs (AMD EPYC).", "r²SCAN single point with independent-particle optics (9 atoms, 144 k-points, 49 empty bands): 2.8 min on 4 vCPUs (AMD EPYC).", "Together these used 14 vCPU-hours."]}}